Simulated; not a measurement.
{"material": "amorphous Ge₂₆Si₇Te₆₇", "family": "selector and phase-change alloys", "design": {"base": "Te", "second": "Ge", "second_percent": 26, "third": "Si", "third_percent": 7, "fourth": null, "fourth_percent": 0}, "nominal_atomic_percent": {"Ge": 26.0, "Si": 7.0, "Te": 67.0}, "method": "One cell of this glass, which learned potentials quenched from the melt and DFT then relaxed. One cell's values scatter about the glass's. The melts were cooled under a load, which was chosen to bring six trial glasses near their measured densities. So fast a quench leaves more disorder than a real glass has, and the composition may really crystallise or unmix. The cells were relaxed in r²SCAN+rVV10 at one k-point, without spin, first by VASP and then more tightly by our DFT code, which moved this cell's atoms by up to 0.54 Å. The density, the neighbours, the spectrum and HSE06's levels are our DFT code's, of the cells as it left them. The moduli, the formation energy and any dielectric constant are VASP's, of the cells as VASP had left them. A cell counts as relaxed if no force is over 0.15 eV/Å. A learned potential proposes how the ions follow a strain or a field, and directions in which it slides are pinned. That can leave one cell's modulus a fifth too high. The moduli are Voigt's averages, an upper bound. Neighbours are counted within 0.4 Å of the sum of their covalent radii but not across four-membered rings, and their means are over the atoms. The mean bond length averages each kind of bond's median. The formation energy is from the elements' crystals and molecules, whose runs had their own cutoff and k-meshes, with no correction. The electrons' responses are plain r²SCAN's. The spectrum is our DFT code's, of independent electrons on a 2×2×2 mesh, with the empty bands raised by HSE06's shift. Tauc's line is fitted where α is 100,000 to 400,000 per cm. The index is at 1550 nm, from that spectrum alone. The index leaves out the defects' absorption, below the Tauc gap or under 0.25 eV in r²SCAN. A nearly gapless cell's index can be a fifth from the others'. In plain r²SCAN this cell's gap is 0.61 eV at Γ, but 0.47 eV on the spectrum's mesh, so a gap at Γ overstates its band gap.", "check_against_measurements": {"summary": "Against measurements on chalcogenide films and glasses, this method's mean error, and its root-mean-square error in a change, were: density 3% low and 4% (32 cases, and 1 with no value); Young's modulus 14% low and 20% (32 cases); index 7% high and 11% (18 cases); dielectric constant κ 4% high and 24% (8 cases, and 2 with no value); Tauc gap 22% low and 29% (27 cases). Over amorphous materials of all sorts, they were 1% high and 2% for 50 bond lengths, and 1% high and 13% for 53 coordination numbers. Between like materials the Tauc gap did no better than predicting no change. There were too few cases to judge dielectric constant κ. No formation energy or thermal conductivity was compared. The check didn't have our DFT code's relaxation, spectra and levels, so the errors with those are untested.", "properties": {"density": {"bar": "met", "least_change_taken_as_resolved": "10%"}, "Young's modulus": {"bar": "missed, with an error in a change of 20%, against a bar of 13% and 44% for predicting no change", "least_change_taken_as_resolved": "22%"}, "refractive index": {"bar": "missed, with an error in a change of 11%, against a bar of 3.5% and 22% for predicting no change", "least_change_taken_as_resolved": "13%"}, "mean bond length": {"bar": "missed, with an error in a change of 2.7% among films, against a bar of 2% and 22% for predicting no change", "least_change_taken_as_resolved": "4%"}, "mean coordination number": {"bar": "missed, with an error in a change of 13% (15% among films), against a bar of 10% and 69% for predicting no change", "least_change_taken_as_resolved": "17%"}}, "failed": {"Tauc gap, between like materials": "an error in a change of 29%, against a bar of 9% and 24% for predicting no change"}}, "atoms_in_the_cell": {"Ge": 26, "Si": 7, "Te": 67}, "density_g_per_cm3": 5.101, "youngs_modulus_gpa": null, "mean_coordination": 2.76, "mean_bond_length_angstrom": 2.655, "formation_energy_ev_per_atom": 0.054, "refractive_index": null, "tauc_gap_ev": 0.7, "bulk_modulus_gpa": null, "shear_modulus_gpa": null, "hse06_gap_between_levels_at_gamma_ev": 0.917, "failures": ["It gave no response to a field. As VASP had left it, its gap in r²SCAN is under 0.25 eV, which is too narrow for a finite field."], "structure_from_the_learned_potential": {"cubic_cell_side_angstrom": 15.065, "positions_angstrom": {"Ge": [[5.379, 2.883, 14.883], [3.073, 4.858, 12.641], [15.057, 5.628, 14.803], [8.48, 9.147, 12.671], [12.271, 5.902, 2.376], [14.009, 14.873, 5.324], [8.227, 2.725, 7.719], [14.077, 11.575, 9.837], [10.643, 0.454, 14.627], [6.771, 1.274, 6.322], [11.101, 5.744, 13.54], [0.43, 12.094, 0.53], [1.356, 7.577, 10.138], [6.954, 13.966, 6.934], [3.902, 2.146, 8.966], [0.544, 1.295, 8.141], [12.553, 7.251, 12.206], [14.409, 6.149, 10.806], [14.071, 12.14, 3.311], [9.189, 2.493, 14.344], [9.231, 8.536, 5.545], [6.161, 10.384, 0.706], [11.873, 13.683, 11.551], [5.706, 8.414, 10.414], [7.688, 14.013, 2.007], [0.374, 2.938, 3.85]], "Si": [[2.532, 4.359, 1.66], [4.283, 11.836, 0.921], [9.922, 1.662, 4.837], [6.699, 9.032, 2.612], [5.503, 12.028, 4.592], [5.006, 11.075, 12.308], [7.836, 5.744, 0.534]], "Te": [[10.526, 14.169, 1.811], [10.728, 5.634, 9.635], [0.681, 8.552, 7.851], [14.228, 8.157, 13.966], [7.077, 11.162, 10.868], [7.553, 1.635, 3.881], [1.409, 9.485, 11.948], [7.724, 14.13, 9.496], [9.309, 1.414, 9.683], [4.378, 13.095, 13.779], [1.065, 11.261, 4.751], [0.75, 12.877, 13.141], [9.332, 10.052, 7.679], [10.129, 14.894, 6.473], [13.469, 10.616, 1.298], [4.436, 2.405, 6.397], [13.243, 8.843, 4.827], [5.273, 8.982, 13.735], [9.584, 7.465, 14.916], [11.083, 9.345, 11.547], [13.318, 11.641, 12.522], [9.05, 9.782, 3.19], [3.338, 10.866, 10.426], [13.243, 0.426, 14.274], [3.662, 14.755, 9.839], [10.037, 3.793, 6.206], [14.779, 7.086, 2.479], [6.835, 4.695, 8.669], [7.986, 12.601, 4.875], [6.429, 4.99, 13.63], [13.106, 1.169, 7.478], [4.534, 13.562, 2.754], [2.864, 6.238, 0.066], [8.226, 11.793, 0.237], [13.273, 9.03, 9.07], [5.683, 3.087, 10.585], [13.27, 4.793, 8.905], [0.653, 2.791, 1.133], [0.95, 15.005, 10.387], [7.237, 6.986, 6.199], [1.59, 5.441, 3.824], [13.006, 4.052, 4.224], [11.995, 12.938, 4.73], [9.622, 13.949, 12.758], [11.335, 7.007, 5.604], [12.556, 4.352, 0.113], [2.246, 10.401, 1.296], [3.619, 6.402, 9.678], [1.988, 0.105, 6.272], [7.073, 0.87, 14.633], [11.752, 1.596, 3.068], [4.6, 12.738, 6.821], [1.726, 3.572, 8.679], [4.625, 3.152, 2.346], [0.126, 14.17, 2.092], [13.039, 0.935, 11.559], [7.879, 7.02, 11.19], [4.888, 9.604, 4.284], [3.381, 2.226, 13.403], [6.366, 6.549, 2.459], [0.32, 12.923, 6.851], [9.127, 3.867, 1.588], [0.33, 4.279, 12.386], [6.547, 9.148, 7.877], [12.371, 10.78, 6.733], [11.621, 12.682, 9.234], [10.018, 3.972, 11.929]]}}, "structure_relaxed_by_dft": {"cubic_cell_side_angstrom": 15.128, "positions_angstrom": {"Ge": [[5.295, 3.053, 14.847], [3.037, 5.165, 12.626], [15.006, 5.841, 14.409], [8.699, 9.157, 12.876], [12.351, 5.942, 2.581], [14.229, 14.916, 5.288], [8.159, 2.717, 7.699], [14.261, 11.706, 9.849], [10.631, 0.343, 14.718], [6.69, 1.331, 6.246], [11.207, 5.658, 13.664], [0.528, 12.289, 0.515], [1.236, 7.558, 10.222], [6.99, 14.086, 6.803], [3.845, 2.217, 8.977], [0.507, 1.244, 8.101], [12.214, 7.042, 11.848], [14.291, 6.216, 10.667], [14.144, 12.167, 3.298], [9.261, 2.397, 14.507], [9.435, 8.645, 5.488], [6.213, 10.34, 0.7], [11.995, 13.928, 11.553], [6.084, 8.565, 10.4], [7.686, 13.964, 2.083], [0.234, 2.712, 4.021]], "Si": [[2.335, 4.283, 1.894], [4.32, 11.79, 0.937], [9.886, 1.582, 4.865], [6.827, 9.028, 2.61], [5.505, 12.019, 4.532], [4.958, 10.998, 12.404], [7.939, 5.776, 0.562]], "Te": [[10.517, 14.17, 1.841], [10.697, 5.886, 9.772], [0.754, 8.705, 7.963], [14.033, 8.122, 13.884], [7.092, 11.104, 11.024], [7.551, 1.599, 3.808], [1.329, 9.39, 12.115], [7.557, 14.153, 9.384], [9.144, 1.297, 9.652], [4.442, 13.062, 13.867], [1.117, 11.196, 4.661], [0.94, 13.096, 13.181], [9.577, 10.257, 7.572], [10.072, 14.817, 6.445], [13.543, 10.864, 1.14], [4.363, 2.518, 6.416], [13.557, 8.85, 4.912], [5.231, 8.91, 13.853], [9.75, 7.449, 15.049], [11.195, 9.483, 11.786], [13.576, 11.992, 12.542], [9.184, 9.85, 3.107], [3.276, 10.754, 10.561], [13.227, 0.461, 14.454], [3.651, 14.824, 9.73], [10.075, 3.702, 6.25], [14.835, 7.052, 2.873], [6.903, 4.752, 8.692], [7.993, 12.648, 4.724], [6.423, 5.176, 13.735], [13.171, 1.148, 7.348], [4.502, 13.56, 2.734], [2.297, 6.256, 0.345], [8.274, 11.775, 0.246], [13.382, 9.182, 9.109], [5.658, 3.195, 10.567], [13.198, 4.781, 8.834], [0.622, 2.587, 1.296], [0.978, 15.092, 10.374], [7.495, 7.085, 6.309], [1.509, 5.207, 4.189], [12.981, 3.938, 4.3], [12.065, 13.035, 4.715], [9.736, 13.932, 12.803], [11.528, 7.094, 5.622], [12.949, 4.44, 0.228], [2.223, 10.425, 1.225], [3.41, 6.171, 9.981], [1.974, 0.041, 6.25], [6.99, 1.041, 14.61], [11.729, 1.538, 3.086], [4.675, 12.713, 6.778], [1.594, 3.567, 8.616], [4.595, 3.254, 2.286], [0.203, 14.254, 2.25], [13.084, 1.136, 11.789], [8.137, 7.051, 11.286], [4.973, 9.573, 4.261], [3.297, 2.461, 13.3], [6.607, 6.528, 2.601], [0.398, 12.821, 6.816], [9.348, 3.897, 1.541], [0.347, 4.389, 12.255], [6.776, 9.308, 7.843], [12.432, 10.941, 6.702], [11.851, 12.903, 9.233], [9.914, 3.799, 12.326]]}}, "structure_as_vasp_had_left_it": {"cubic_cell_side_angstrom": 15.076, "positions_angstrom": {"Ge": [[5.309, 2.753, 14.8], [3.151, 4.756, 12.585], [14.955, 5.484, 14.625], [8.582, 9.184, 12.827], [12.255, 5.883, 2.509], [14.134, 14.92, 5.267], [8.175, 2.685, 7.74], [14.222, 11.655, 9.765], [10.63, 0.392, 14.644], [6.703, 1.322, 6.251], [11.028, 5.716, 13.542], [0.548, 12.39, 0.486], [1.262, 7.53, 10.268], [6.929, 14.011, 6.821], [3.829, 2.199, 8.939], [0.472, 1.367, 8.076], [12.45, 7.245, 12.204], [14.277, 6.165, 10.778], [14.118, 12.219, 3.248], [9.202, 2.413, 14.236], [9.401, 8.528, 5.533], [6.182, 10.31, 0.751], [11.968, 13.861, 11.503], [5.913, 8.63, 10.304], [7.658, 13.943, 2.063], [0.387, 2.826, 3.795]], "Si": [[2.525, 4.352, 1.627], [4.29, 11.768, 0.983], [9.877, 1.602, 4.846], [6.757, 8.944, 2.639], [5.472, 11.956, 4.562], [4.928, 11.012, 12.395], [7.775, 5.628, 0.588]], "Te": [[10.478, 14.147, 1.824], [10.649, 5.898, 9.738], [0.755, 8.606, 7.974], [14.121, 7.98, 14.13], [7.038, 11.167, 10.99], [7.539, 1.596, 3.79], [1.331, 9.363, 12.162], [7.565, 14.073, 9.391], [9.205, 1.275, 9.686], [4.426, 13.061, 13.875], [1.133, 11.24, 4.626], [0.988, 13.122, 13.086], [9.527, 10.166, 7.602], [10.039, 14.789, 6.431], [13.442, 11.037, 1.04], [4.408, 2.575, 6.403], [13.472, 8.862, 4.821], [5.224, 8.905, 13.816], [9.506, 7.385, 14.997], [11.168, 9.507, 11.799], [13.576, 11.943, 12.472], [9.124, 9.732, 3.161], [3.2, 10.767, 10.577], [13.252, 0.44, 14.385], [3.564, 14.752, 9.663], [10.021, 3.738, 6.224], [14.765, 7.011, 2.552], [6.895, 4.674, 8.822], [7.958, 12.568, 4.791], [6.333, 4.955, 13.664], [13.082, 1.235, 7.325], [4.483, 13.531, 2.782], [2.57, 6.262, 15.051], [8.265, 11.702, 0.261], [13.325, 9.111, 9.112], [5.622, 3.027, 10.625], [13.12, 4.794, 8.912], [0.668, 2.766, 1.05], [0.895, 0.026, 10.328], [7.449, 6.984, 6.378], [1.621, 5.348, 3.866], [13.047, 3.943, 4.242], [12.024, 12.968, 4.69], [9.741, 13.799, 12.797], [11.548, 7.049, 5.655], [12.504, 4.347, 0.162], [2.159, 10.446, 1.243], [3.54, 6.348, 10.091], [1.921, 0.163, 6.198], [7.076, 0.814, 14.624], [11.723, 1.523, 3.07], [4.595, 12.679, 6.789], [1.645, 3.667, 8.621], [4.633, 3.142, 2.267], [0.225, 14.352, 2.254], [12.991, 1.162, 11.728], [7.948, 7.129, 11.199], [4.876, 9.52, 4.256], [3.282, 2.002, 13.419], [6.41, 6.452, 2.585], [0.411, 12.86, 6.804], [9.261, 3.783, 1.495], [0.32, 4.25, 12.284], [6.727, 9.322, 7.747], [12.466, 10.861, 6.679], [11.801, 12.844, 9.173], [9.9, 4.026, 11.869]]}}, "notes_on_the_results": {"why_null": "Values of refractive_index that aren't known to be sound are left out. Values of youngs_modulus_gpa, bulk_modulus_gpa and shear_modulus_gpa that aren't known to be sound are left out."}, "run_times": ["melt and quench on a learned NEP in LAMMPS, and an anneal on PET-MAD-S 1.6, 6 runs (100 atoms): 783 to 1,145 s each on 4 vCPUs (AMD EPYC, Intel Xeon).", "r²SCAN+rVV10 relaxation in our DFT code, 6 runs (100 atoms): 76 to 246 s each on 8 vCPUs (AMD EPYC).", "r²SCAN optical spectrum and HSE06 levels in our DFT code, 6 runs (100 atoms): 137 to 225 s each on 16 vCPUs (AMD EPYC)."]}